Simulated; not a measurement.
{"formula": "Ag2CdSiSe4", "space_group": "I-42m", "property": "point defect", "of": {"defect": "Fe on Cd's site"}, "method": {"name": "r²SCAN+rVV10 supercell at one k-point, searched from several starting structures in PBEsol, corrected for its size, and set against HSE06's band edges", "program": "VASP 6.6.1, with our DFT code for the band edges and the permittivity, and pydefect 0.10.1 for the correction", "known_error": "Twenty-nine levels of Ti to Cu, nearly all in tetrahedral semiconductors, were 0.2 eV from measured ones on average, but both in gaps of over 3.5 eV were 0.8 too high; formation energies were 0.5 eV off for Schottky and Frenkel pairs, nearly all in halides, and a like calculation of neutral oxygen vacancies was 0.8 eV off."}, "notes": ["Charges from +4 to −2 were calculated, in a supercell of 48 atoms whose images lie 11.0 Å apart. There, at one mean-value k-point, away from Γ, VASP relaxed 33 defect structures with PBEsol, and then, with r²SCAN+rVV10, the best at each charge that the defect held. A relaxation stops, often at its first step in the second functional, once it is predicted to gain under 4 meV more in the first or 8 meV in the second, and that gain is counted. One that runs out of steps may have up to 50 meV left. The size correction (after Kumagai and Oba) uses a static permittivity of 9.1 to 10.7 by axis.", "Where Fe has a partly filled d or f shell, its levels are less sure, since r²SCAN misplaces such a shell.", "The remaining notes are on the crystal's structure and ground state.", "Another structure of this formula, one from our own calculations in space group I-4, lies 12 meV per atom below the crystal.", "r²SCAN+rVV10 puts Cu's and Ag's filled d levels too high, so such a compound's gap is typically 0.6 to 1.1 eV too narrow, and can close."], "caution": "Some of these results are doubtful; see the notes after them.", "structure": {"cell": {"a": 5.805, "c": 12.01}, "sites": [["Ag", "4d", 0, 0.5, 0.25], ["Cd", "2a", 0, 0, 0], ["Si", "2b", 0, 0, 0.5], ["Se", "8i", 0.2217, 0.2217, 0.3846]], "relaxed_in": "r²SCAN+rVV10", "starting_structure": "a calculated one, made by putting other elements into a structure from the Materials Project or the Crystallography Open Database and relaxing it with the learned potential PET-OMat"}, "values": {"host_band_gap_eV": 1.4, "stable_charges": [1, 0], "transition_levels": [{"charges": "+1/0", "above_valence_band_eV": 0.17, "below_conduction_band_eV": 1.23}], "formation_energy_with_fermi_level_at_valence_band_top_eV": {"+1": 0.02, "0": 0.2, "-1": 2.06}, "formation_energy_with_fermi_level_in_mid_gap_eV": 0.2, "growth_for_these_energies": {"favours_the_defect": "most", "chemical_potentials_from_elements_at_0_K_eV": {"Fe": -0.29, "Cd": -1.01}, "in_equilibrium_with": ["the phases into which the crystal would decompose, in its place", "elemental Ag", "solid SiSe₂ (structure by analogy)", "solid Ag₈SiSe₆ from Alexandria", "solid Cd₄SiSe₆ from the Materials Project", "solid Fe₄Se₅ from our own calculations"]}, "unpaired_electrons": {"+1": 5, "0": 4}, "capture_of_a_carrier": {"charge_before": 1, "captures": "electron", "zero_phonon_line_eV": 1.23, "relaxation_energy_eV": 0.13, "mean_phonon_energy_meV": null, "huang_rhys_factor": null, "classical_barrier_to_nonradiative_capture_eV": null, "emission_peak_if_radiative_eV": 1.1, "emission_width_at_300_K_eV": 0.19}}, "ground_state": {"method": "r²SCAN+rVV10", "program": "our DFT code", "energy_above_hull_meV_per_atom": 30, "magnetic_order": "none"}, "notes_on_the_results": {"notes": ["Aligned by the mean electrostatic potential, HSE06's valence-band top lies 0.38 eV below r²SCAN+rVV10's, and its conduction-band bottom 0.26 eV above r²SCAN+rVV10's, whose gap is 0.76 eV with the supercell's settings. Unless it is said below, a deep level stays put while those edges move, so its depth changes by that edge's shift.", "No negative state was found to be stable in the gap (though the crossing (0/−1) lies only 0.46 eV inside the conduction band).", "At a charge of 0, with four unpaired electrons and 92% of the atoms' spin on one Fe, it has 4 Se at 2.48 Å, where Cd had 4 Se at 2.67 Å. At a charge of +1, with five unpaired electrons and 81% of the atoms' spin on one Fe, it has 4 Se at 2.46 Å, where Cd had 4 Se at 2.67 Å.", "These energies put the crystal 30 meV per atom above its competing phases of other formulas, which is within the functional's error, so it is taken as level with them, which narrows the chemical potentials' range or fixes them.", "At a charge of +1 the defect can capture an electron from the conduction-band bottom, which frees 1.23 eV. The atoms then move, by 1.4 amu^½ Å in mass-weighted distance, and give 0.13 eV to phonons, so the emission peaks at 1.10 eV. Of that relaxation, 0.07 eV is the correction for the cell's size, mostly for the ions' polarisation beyond it. The motion and its forces are only those within the cell. They relax too little within the cell for the phonons' energy to be told from noise, but by a classical estimate the band is 0.19 eV wide at half its height at 300 K. As it came, that energy is 35 meV, for a Huang–Rhys factor of 3.7, which is only for information. The two states' parabolas cross 2.3 eV up, which is the classical barrier to capture without light. Any error in HSE06's gap passes into these energies. This isn't the light of a transition within Fe's own d or f shells, which wasn't calculated. With so little relaxation the barrier can't be told from noise either. In our tests in GaN, this method's emission peaks were 0.15 to 0.9 eV too low.", "With the Fermi level at the valence-band top, the formation energy is 2.72 eV at a charge of +4 and 1.70 eV at +2. By these runs those charges are never stable, and in a larger cell the defect may not keep them.", "The level (+1/0) lies inside r²SCAN's own valence band, and would leave the gap if it moved with that edge to HSE06's. An electron that might trap itself beside it wasn't sought. Only the nearest neighbours are listed, so longer bonds may be left out."]}, "run_times": {"this_property": ["Our DFT code, r²SCAN single point, 2 runs (8 atoms): 8 s (200 k-points) and 9 s (75 k-points) on 4 vCPUs.", "Our DFT code, r²SCAN single point with band energies, 3 runs (8 atoms): from 7 s (5×5×5 k-mesh, bands at 4 k-points) to 16 s (147 k-points, bands at 71 k-points) on 4 vCPUs, summing to 34 s.", "Our DFT code, HSE06 single point with band energies (8 atoms, 75 k-points, bands at 2 k-points): 79 s on 16 vCPUs (Intel Xeon).", "Our DFT code, r²SCAN DFPT Γ-point phonons, permittivity and Born charges with their ground state (8 atoms, 147 k-points, 8×8×8 k-mesh for the density and further k-points of its own for the field's response): 8.8 min on 4 vCPUs (Intel Xeon Platinum 8259CL).", "pydefect, finite-size charge corrections, 38 runs: 2 to 4 s each on 4 vCPUs, summing to 94 s.", "Its runs, timed or not, include those on the perfect crystal, and any on an element, but not those behind its hull of competing phases."]}}